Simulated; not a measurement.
{"series": "on 4H-SiC(0001), with one H on each top Si atom: MMe₃ binds at Si–H and loses Me as CH₄", "what_changes": "the central atom M", "about": "These values are gathered from the members' own records, and the series may have further members that aren't given here. A pair of members is compared in the methods that have both. The methods disagree on it if two put it in opposite orders, each by more than any stated margin, and it's otherwise too close to tell if one is within that margin. Signs are counted likewise. A percentage is null where the mean size is within the margin. Agreement between methods doesn't show that they're right.", "quantities": [{"quantity": "the barrier from the lowest earlier minimum on the surface to the saddle, in eV", "methods_and_checks": ["Plane-wave PAW DFT on slabs in VASP 6.6.1, with no zero-point terms. A learned potential proposed the structures, r²SCAN+rVV10 converged them, and any other method is a single point on those. This sort of step hasn't been checked against measurements. Where 17 of our saddles' energies from the gas were set against experiments, mostly for small molecules on silicon and metals, r²SCAN+rVV10 was off by 0.38 eV on average (70% of their mean size), and too low in 16. On the same structures the error was 0.30 eV (55%) in rev-vdW-DF2, 0.28 eV (51%) in RPBE. These checks, and any counts of repeated searches, are from calculations in our DFT code, another code. On our DFT code's structures for 81 cases, VASP's barriers and energies differed from that code's by a mean 0.016 eV in r²SCAN+rVV10 (1.4% of their mean size), by 0.009 eV or less in HSE06-D3(BJ) and RPBE (under 1%), and by 0.031 eV in rev-vdW-DF2 (3%). In the 38 quickest of 64 cases that were repeated whole, r²SCAN+rVV10's values differed by a median 0.013 eV (1%). But three of those searches ended with another path or site, and had values up to fourfold, or 1.5 eV, apart. RPBE has no dispersion term, so can put a state that dispersion binds, as it does a large adsorbed molecule, far too high. The methods' agreement is therefore also counted without it. A value “on a cluster” is a hybrid's on the slab, corrected to the named method on a cluster that is cut from it, and so isn't independent of that hybrid's."], "members": [{"member": "Al (monomer)", "r²SCAN+rVV10": 1.56, "CCSD(T) on a cluster": 1.86, "HSE06-D3(BJ)": 1.6, "rev-vdW-DF2": 1.51, "RPBE": 1.81, "ωB97M-V on a cluster": 1.92}, {"member": "In", "r²SCAN+rVV10": 1.69, "CCSD(T) on a cluster": 1.96, "HSE06-D3(BJ)": 1.73, "rev-vdW-DF2": 1.61, "RPBE": 1.98, "ωB97M-V on a cluster": 2.02}], "agreement": {"margin": 0.03, "all methods but CCSD(T) on a cluster and RPBE and ωB97M-V on a cluster": {"on_each_member's_sign": {"agree": 2, "disagree": 0}, "on_each_pair's_order": {"agree": 1, "disagree": 0}}, "all methods": {"on_each_member's_sign": {"agree": 2, "disagree": 0}, "on_each_pair's_order": {"agree": 1, "disagree": 0}}, "HSE06-D3(BJ) against r²SCAN+rVV10": {"on_each_member's_sign": {"agree": 2, "disagree": 0}, "on_each_pair's_order": {"agree": 1, "disagree": 0}, "mean_difference": 0.04, "mean_absolute_difference_as_percent_of_the_mean_size": 2.5, "mean_absolute_difference_in_changes_between_members_as_percent_of_their_mean_size": 0.0}, "rev-vdW-DF2 against r²SCAN+rVV10": {"on_each_member's_sign": {"agree": 2, "disagree": 0}, "on_each_pair's_order": {"agree": 1, "disagree": 0}, "mean_difference": -0.065, "mean_absolute_difference_as_percent_of_the_mean_size": 4.0, "mean_absolute_difference_in_changes_between_members_as_percent_of_their_mean_size": 23.1}, "CCSD(T) on a cluster against r²SCAN+rVV10": {"on_each_member's_sign": {"agree": 2, "disagree": 0}, "on_each_pair's_order": {"agree": 1, "disagree": 0}, "mean_difference": 0.285, "mean_absolute_difference_as_percent_of_the_mean_size": 17.5, "mean_absolute_difference_in_changes_between_members_as_percent_of_their_mean_size": 23.1}, "RPBE against r²SCAN+rVV10": {"on_each_member's_sign": {"agree": 2, "disagree": 0}, "on_each_pair's_order": {"agree": 1, "disagree": 0}, "mean_difference": 0.27, "mean_absolute_difference_as_percent_of_the_mean_size": 16.6, "mean_absolute_difference_in_changes_between_members_as_percent_of_their_mean_size": 30.8}, "ωB97M-V on a cluster against r²SCAN+rVV10": {"on_each_member's_sign": {"agree": 2, "disagree": 0}, "on_each_pair's_order": {"agree": 1, "disagree": 0}, "mean_difference": 0.345, "mean_absolute_difference_as_percent_of_the_mean_size": 21.2, "mean_absolute_difference_in_changes_between_members_as_percent_of_their_mean_size": 23.1}}}, {"quantity": "the largest rise on the whole way from the reactants to the products, any desorption included, in eV", "methods_and_checks": ["Plane-wave PAW DFT on slabs in VASP 6.6.1, with no zero-point terms. A learned potential proposed the structures, r²SCAN+rVV10 converged them, and any other method is a single point on those. This sort of step hasn't been checked against measurements. Where 17 of our saddles' energies from the gas were set against experiments, mostly for small molecules on silicon and metals, r²SCAN+rVV10 was off by 0.38 eV on average (70% of their mean size), and too low in 16. On the same structures the error was 0.30 eV (55%) in rev-vdW-DF2, 0.28 eV (51%) in RPBE. These checks, and any counts of repeated searches, are from calculations in our DFT code, another code. On our DFT code's structures for 81 cases, VASP's barriers and energies differed from that code's by a mean 0.016 eV in r²SCAN+rVV10 (1.4% of their mean size), by 0.009 eV or less in HSE06-D3(BJ) and RPBE (under 1%), and by 0.031 eV in rev-vdW-DF2 (3%). In the 38 quickest of 64 cases that were repeated whole, r²SCAN+rVV10's values differed by a median 0.013 eV (1%). But three of those searches ended with another path or site, and had values up to fourfold, or 1.5 eV, apart. RPBE has no dispersion term, so can put a state that dispersion binds, as it does a large adsorbed molecule, far too high. The methods' agreement is therefore also counted without it. A value “on a cluster” is a hybrid's on the slab, corrected to the named method on a cluster that is cut from it, and so isn't independent of that hybrid's."], "members": [{"member": "Al (monomer)", "r²SCAN+rVV10": 1.56, "CCSD(T) on a cluster": 1.86, "HSE06-D3(BJ)": 1.6, "rev-vdW-DF2": 1.51, "RPBE": 2.04, "ωB97M-V on a cluster": 1.92}, {"member": "In", "r²SCAN+rVV10": 1.69, "CCSD(T) on a cluster": 1.96, "HSE06-D3(BJ)": 1.73, "rev-vdW-DF2": 1.61, "RPBE": 2.19, "ωB97M-V on a cluster": 2.02}], "agreement": {"margin": 0.03, "all methods but CCSD(T) on a cluster and RPBE and ωB97M-V on a cluster": {"on_each_member's_sign": {"agree": 2, "disagree": 0}, "on_each_pair's_order": {"agree": 1, "disagree": 0}}, "all methods": {"on_each_member's_sign": {"agree": 2, "disagree": 0}, "on_each_pair's_order": {"agree": 1, "disagree": 0}}, "HSE06-D3(BJ) against r²SCAN+rVV10": {"on_each_member's_sign": {"agree": 2, "disagree": 0}, "on_each_pair's_order": {"agree": 1, "disagree": 0}, "mean_difference": 0.04, "mean_absolute_difference_as_percent_of_the_mean_size": 2.5, "mean_absolute_difference_in_changes_between_members_as_percent_of_their_mean_size": 0.0}, "rev-vdW-DF2 against r²SCAN+rVV10": {"on_each_member's_sign": {"agree": 2, "disagree": 0}, "on_each_pair's_order": {"agree": 1, "disagree": 0}, "mean_difference": -0.065, "mean_absolute_difference_as_percent_of_the_mean_size": 4.0, "mean_absolute_difference_in_changes_between_members_as_percent_of_their_mean_size": 23.1}, "CCSD(T) on a cluster against r²SCAN+rVV10": {"on_each_member's_sign": {"agree": 2, "disagree": 0}, "on_each_pair's_order": {"agree": 1, "disagree": 0}, "mean_difference": 0.285, "mean_absolute_difference_as_percent_of_the_mean_size": 17.5, "mean_absolute_difference_in_changes_between_members_as_percent_of_their_mean_size": 23.1}, "RPBE against r²SCAN+rVV10": {"on_each_member's_sign": {"agree": 2, "disagree": 0}, "on_each_pair's_order": {"agree": 1, "disagree": 0}, "mean_difference": 0.49, "mean_absolute_difference_as_percent_of_the_mean_size": 30.2, "mean_absolute_difference_in_changes_between_members_as_percent_of_their_mean_size": 15.4}, "ωB97M-V on a cluster against r²SCAN+rVV10": {"on_each_member's_sign": {"agree": 2, "disagree": 0}, "on_each_pair's_order": {"agree": 1, "disagree": 0}, "mean_difference": 0.345, "mean_absolute_difference_as_percent_of_the_mean_size": 21.2, "mean_absolute_difference_in_changes_between_members_as_percent_of_their_mean_size": 23.1}}}, {"quantity": "the saddle's energy from the gas, in eV", "methods_and_checks": ["Plane-wave PAW DFT on slabs in VASP 6.6.1, with no zero-point terms. A learned potential proposed the structures, r²SCAN+rVV10 converged them, and any other method is a single point on those. This sort of step hasn't been checked against measurements. Where 17 of our saddles' energies from the gas were set against experiments, mostly for small molecules on silicon and metals, r²SCAN+rVV10 was off by 0.38 eV on average (70% of their mean size), and too low in 16. On the same structures the error was 0.30 eV (55%) in rev-vdW-DF2, 0.28 eV (51%) in RPBE. These checks, and any counts of repeated searches, are from calculations in our DFT code, another code. On our DFT code's structures for 81 cases, VASP's barriers and energies differed from that code's by a mean 0.016 eV in r²SCAN+rVV10 (1.4% of their mean size), by 0.009 eV or less in HSE06-D3(BJ) and RPBE (under 1%), and by 0.031 eV in rev-vdW-DF2 (3%). In the 38 quickest of 64 cases that were repeated whole, r²SCAN+rVV10's values differed by a median 0.013 eV (1%). But three of those searches ended with another path or site, and had values up to fourfold, or 1.5 eV, apart. RPBE has no dispersion term, so can put a state that dispersion binds, as it does a large adsorbed molecule, far too high. The methods' agreement is therefore also counted without it. A value “on a cluster” is a hybrid's on the slab, corrected to the named method on a cluster that is cut from it, and so isn't independent of that hybrid's."], "members": [{"member": "Al (monomer)", "r²SCAN+rVV10": 1.17, "CCSD(T) on a cluster": 1.38, "HSE06-D3(BJ)": 1.07, "rev-vdW-DF2": 1.12, "RPBE": 2.04, "ωB97M-V on a cluster": 1.42}, {"member": "In", "r²SCAN+rVV10": 1.27, "CCSD(T) on a cluster": 1.41, "HSE06-D3(BJ)": 1.15, "rev-vdW-DF2": 1.21, "RPBE": 2.19, "ωB97M-V on a cluster": 1.46}], "agreement": {"margin": 0.03, "all methods but CCSD(T) on a cluster and RPBE and ωB97M-V on a cluster": {"on_each_member's_sign": {"agree": 2, "disagree": 0}, "on_each_pair's_order": {"agree": 1, "disagree": 0}}, "all methods": {"on_each_member's_sign": {"agree": 2, "disagree": 0}, "on_each_pair's_order": {"agree": 0, "disagree": 0, "too_close_to_tell": 1}}, "HSE06-D3(BJ) against r²SCAN+rVV10": {"on_each_member's_sign": {"agree": 2, "disagree": 0}, "on_each_pair's_order": {"agree": 1, "disagree": 0}, "mean_difference": -0.11, "mean_absolute_difference_as_percent_of_the_mean_size": 9.0, "mean_absolute_difference_in_changes_between_members_as_percent_of_their_mean_size": 20.0}, "rev-vdW-DF2 against r²SCAN+rVV10": {"on_each_member's_sign": {"agree": 2, "disagree": 0}, "on_each_pair's_order": {"agree": 1, "disagree": 0}, "mean_difference": -0.055, "mean_absolute_difference_as_percent_of_the_mean_size": 4.5, "mean_absolute_difference_in_changes_between_members_as_percent_of_their_mean_size": 10.0}, "CCSD(T) on a cluster against r²SCAN+rVV10": {"on_each_member's_sign": {"agree": 2, "disagree": 0}, "on_each_pair's_order": {"agree": 0, "disagree": 0, "too_close_to_tell": 1}, "mean_difference": 0.175, "mean_absolute_difference_as_percent_of_the_mean_size": 14.3, "mean_absolute_difference_in_changes_between_members_as_percent_of_their_mean_size": 70.0}, "RPBE against r²SCAN+rVV10": {"on_each_member's_sign": {"agree": 2, "disagree": 0}, "on_each_pair's_order": {"agree": 1, "disagree": 0}, "mean_difference": 0.895, "mean_absolute_difference_as_percent_of_the_mean_size": 73.4, "mean_absolute_difference_in_changes_between_members_as_percent_of_their_mean_size": 50.0}, "ωB97M-V on a cluster against r²SCAN+rVV10": {"on_each_member's_sign": {"agree": 2, "disagree": 0}, "on_each_pair's_order": {"agree": 1, "disagree": 0}, "mean_difference": 0.22, "mean_absolute_difference_as_percent_of_the_mean_size": 18.0, "mean_absolute_difference_in_changes_between_members_as_percent_of_their_mean_size": 60.0}}}, {"quantity": "the adsorption energy, in eV", "methods_and_checks": ["Plane-wave PAW DFT on slabs in VASP 6.6.1, with no zero-point terms. A learned potential proposed the structures, r²SCAN+rVV10 converged them, and any other method is a single point on those. This sort of step hasn't been checked against measurements. Where 17 of our saddles' energies from the gas were set against experiments, mostly for small molecules on silicon and metals, r²SCAN+rVV10 was off by 0.38 eV on average (70% of their mean size), and too low in 16. On the same structures the error was 0.30 eV (55%) in rev-vdW-DF2, 0.28 eV (51%) in RPBE. These checks, and any counts of repeated searches, are from calculations in our DFT code, another code. On our DFT code's structures for 81 cases, VASP's barriers and energies differed from that code's by a mean 0.016 eV in r²SCAN+rVV10 (1.4% of their mean size), by 0.009 eV or less in HSE06-D3(BJ) and RPBE (under 1%), and by 0.031 eV in rev-vdW-DF2 (3%). In the 38 quickest of 64 cases that were repeated whole, r²SCAN+rVV10's values differed by a median 0.013 eV (1%). But three of those searches ended with another path or site, and had values up to fourfold, or 1.5 eV, apart. RPBE has no dispersion term, so can put a state that dispersion binds, as it does a large adsorbed molecule, far too high. The methods' agreement is therefore also counted without it. A value “on a cluster” is a hybrid's on the slab, corrected to the named method on a cluster that is cut from it, and so isn't independent of that hybrid's."], "members": [{"member": "Al (monomer)", "r²SCAN+rVV10": -0.39, "CCSD(T) on a cluster": -0.48, "HSE06-D3(BJ)": -0.53, "rev-vdW-DF2": -0.39, "RPBE": 0.23, "ωB97M-V on a cluster": -0.5}, {"member": "In", "r²SCAN+rVV10": -0.42, "CCSD(T) on a cluster": -0.55, "HSE06-D3(BJ)": -0.59, "rev-vdW-DF2": -0.4, "RPBE": 0.22, "ωB97M-V on a cluster": -0.56}], "agreement": {"margin": 0.03, "all methods but CCSD(T) on a cluster and RPBE and ωB97M-V on a cluster": {"on_each_member's_sign": {"agree": 2, "disagree": 0}, "on_each_pair's_order": {"agree": 0, "disagree": 0, "too_close_to_tell": 1}}, "all methods": {"on_each_member's_sign": {"agree": 0, "disagree": 2}, "on_each_pair's_order": {"agree": 0, "disagree": 0, "too_close_to_tell": 1}}, "HSE06-D3(BJ) against r²SCAN+rVV10": {"on_each_member's_sign": {"agree": 2, "disagree": 0}, "on_each_pair's_order": {"agree": 0, "disagree": 0, "too_close_to_tell": 1}, "mean_difference": -0.155, "mean_absolute_difference_as_percent_of_the_mean_size": 38.3, "mean_absolute_difference_in_changes_between_members_as_percent_of_their_mean_size": null}, "rev-vdW-DF2 against r²SCAN+rVV10": {"on_each_member's_sign": {"agree": 2, "disagree": 0}, "on_each_pair's_order": {"agree": 0, "disagree": 0, "too_close_to_tell": 1}, "mean_difference": 0.01, "mean_absolute_difference_as_percent_of_the_mean_size": 2.5, "mean_absolute_difference_in_changes_between_members_as_percent_of_their_mean_size": null}, "CCSD(T) on a cluster against r²SCAN+rVV10": {"on_each_member's_sign": {"agree": 2, "disagree": 0}, "on_each_pair's_order": {"agree": 0, "disagree": 0, "too_close_to_tell": 1}, "mean_difference": -0.11, "mean_absolute_difference_as_percent_of_the_mean_size": 27.2, "mean_absolute_difference_in_changes_between_members_as_percent_of_their_mean_size": null}, "RPBE against r²SCAN+rVV10": {"on_each_member's_sign": {"agree": 0, "disagree": 2}, "on_each_pair's_order": {"agree": 0, "disagree": 0, "too_close_to_tell": 1}, "mean_difference": 0.63, "mean_absolute_difference_as_percent_of_the_mean_size": 155.6, "mean_absolute_difference_in_changes_between_members_as_percent_of_their_mean_size": null}, "ωB97M-V on a cluster against r²SCAN+rVV10": {"on_each_member's_sign": {"agree": 2, "disagree": 0}, "on_each_pair's_order": {"agree": 0, "disagree": 0, "too_close_to_tell": 1}, "mean_difference": -0.125, "mean_absolute_difference_as_percent_of_the_mean_size": 30.9, "mean_absolute_difference_in_changes_between_members_as_percent_of_their_mean_size": null}}}, {"quantity": "the reaction energy, in eV", "methods_and_checks": ["Plane-wave PAW DFT on slabs in VASP 6.6.1, with no zero-point terms. A learned potential proposed the structures, r²SCAN+rVV10 converged them, and any other method is a single point on those. This sort of step hasn't been checked against measurements. Where 17 of our saddles' energies from the gas were set against experiments, mostly for small molecules on silicon and metals, r²SCAN+rVV10 was off by 0.38 eV on average (70% of their mean size), and too low in 16. On the same structures the error was 0.30 eV (55%) in rev-vdW-DF2, 0.28 eV (51%) in RPBE. These checks, and any counts of repeated searches, are from calculations in our DFT code, another code. On our DFT code's structures for 81 cases, VASP's barriers and energies differed from that code's by a mean 0.016 eV in r²SCAN+rVV10 (1.4% of their mean size), by 0.009 eV or less in HSE06-D3(BJ) and RPBE (under 1%), and by 0.031 eV in rev-vdW-DF2 (3%). In the 38 quickest of 64 cases that were repeated whole, r²SCAN+rVV10's values differed by a median 0.013 eV (1%). But three of those searches ended with another path or site, and had values up to fourfold, or 1.5 eV, apart. RPBE has no dispersion term, so can put a state that dispersion binds, as it does a large adsorbed molecule, far too high. The methods' agreement is therefore also counted without it. A value “on a cluster” is a hybrid's on the slab, corrected to the named method on a cluster that is cut from it, and so isn't independent of that hybrid's."], "members": [{"member": "Al (monomer)", "r²SCAN+rVV10": -0.28, "CCSD(T) on a cluster": -0.4, "HSE06-D3(BJ)": -0.5, "rev-vdW-DF2": -0.34, "RPBE": 0.11, "ωB97M-V on a cluster": -0.3}, {"member": "In", "r²SCAN+rVV10": -0.92, "CCSD(T) on a cluster": -1.03, "HSE06-D3(BJ)": -1.14, "rev-vdW-DF2": -0.91, "RPBE": -0.41, "ωB97M-V on a cluster": -1.01}], "agreement": {"margin": 0.03, "all methods but CCSD(T) on a cluster and RPBE and ωB97M-V on a cluster": {"on_each_member's_sign": {"agree": 2, "disagree": 0}, "on_each_pair's_order": {"agree": 1, "disagree": 0}}, "all methods": {"on_each_member's_sign": {"agree": 1, "disagree": 1}, "on_each_pair's_order": {"agree": 1, "disagree": 0}}, "HSE06-D3(BJ) against r²SCAN+rVV10": {"on_each_member's_sign": {"agree": 2, "disagree": 0}, "on_each_pair's_order": {"agree": 1, "disagree": 0}, "mean_difference": -0.22, "mean_absolute_difference_as_percent_of_the_mean_size": 36.7, "mean_absolute_difference_in_changes_between_members_as_percent_of_their_mean_size": 0.0}, "rev-vdW-DF2 against r²SCAN+rVV10": {"on_each_member's_sign": {"agree": 2, "disagree": 0}, "on_each_pair's_order": {"agree": 1, "disagree": 0}, "mean_difference": -0.025, "mean_absolute_difference_as_percent_of_the_mean_size": 5.8, "mean_absolute_difference_in_changes_between_members_as_percent_of_their_mean_size": 10.9}, "CCSD(T) on a cluster against r²SCAN+rVV10": {"on_each_member's_sign": {"agree": 2, "disagree": 0}, "on_each_pair's_order": {"agree": 1, "disagree": 0}, "mean_difference": -0.115, "mean_absolute_difference_as_percent_of_the_mean_size": 19.2, "mean_absolute_difference_in_changes_between_members_as_percent_of_their_mean_size": 1.6}, "RPBE against r²SCAN+rVV10": {"on_each_member's_sign": {"agree": 1, "disagree": 1}, "on_each_pair's_order": {"agree": 1, "disagree": 0}, "mean_difference": 0.45, "mean_absolute_difference_as_percent_of_the_mean_size": 75.0, "mean_absolute_difference_in_changes_between_members_as_percent_of_their_mean_size": 18.8}, "ωB97M-V on a cluster against r²SCAN+rVV10": {"on_each_member's_sign": {"agree": 2, "disagree": 0}, "on_each_pair's_order": {"agree": 1, "disagree": 0}, "mean_difference": -0.055, "mean_absolute_difference_as_percent_of_the_mean_size": 9.2, "mean_absolute_difference_in_changes_between_members_as_percent_of_their_mean_size": 10.9}}}]}